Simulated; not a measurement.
{"formula": "NaLuRuH6", "space_group": "F-43m", "property": "Bader charges", "method": {"name": "r²SCAN, with Bader's analysis of the density", "program": "our DFT code", "known_error": "In our tests on over 100 crystals, our DFT code's and VASP's mean charges of an element differed by 0.01 e in the median, and by about 0.3 e at most, in perchlorates, where our DFT code's match a calculation with all the electrons."}, "notes": ["A Bader charge is not an oxidation state: in a salt it's usually smaller, and in an alloy it also counts how the atoms share the space.", "Our own script averages the atoms' charges, and gives any maximum of the density on a bond between two like atoms of a non-metal or metalloid to those atoms.", "The remaining notes are on the crystal's structure and ground state.", "The gap in r²SCAN is typically 20 to 30% too narrow, by our tests."], "structure": {"cell": {"a": 6.884}, "sites": [["Na", "4a", 0, 0, 0], ["Lu", "4b", 0.5, 0.5, 0.5], ["Ru", "4c", 0.25, 0.25, 0.25], ["H", "24g", 0.0042, 0.25, 0.25]], "relaxed_in": "r²SCAN", "starting_structure": "a calculated one, made by putting other elements into a structure from the Materials Project or the Crystallography Open Database and relaxing it with the learned potential PET-OMat"}, "values": {"mean_charges_e": {"Na": 0.83, "Lu": 1.96, "Ru": -0.03, "H": -0.46}, "mean_basin_volumes_Å3": {"Na": 7.7, "Lu": 14.0, "Ru": 16.4, "H": 7.2}}, "ground_state": {"method": "r²SCAN", "program": "our DFT code", "energy_above_hull_meV_per_atom": 0, "magnetic_order": "none"}, "run_times": {"this_property": ["Our DFT code, r²SCAN single point with Bader charges (9 atoms, 8×8×8 k-mesh): 14 s on 4 vCPUs (Intel Xeon)."]}}